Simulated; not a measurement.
{"material": "amorphous La₁O₀.₉₁N₀.₃₉ on GaSb", "family": "amorphous insulators on silicon, germanium and other cubic channels", "design": {"channel": "GaSb", "host": "La", "guest": null, "share": 0.5, "nitrogen": 0.3}, "what": "one periodic stack of amorphous La₁O₀.₉₁N₀.₃₉ and GaSb(001), with two interfaces", "formula": "Ga48La61N27O63Sb40", "method": "A stack is periodic, with two abrupt interfaces on GaSb(001), and has no native oxide, interlayer, hydrogen or fixed charge. Both of the channel's faces end in Ga. The insulator has just enough extra anions to take the electrons of the faces' cut bonds. The insulator was melted and quenched between the faces by the learned potential PET-MAD, with every mass set to 25 u, under restraints that keep the channel whole, its back bonds free of anions, the anions apart and the film unpolarised. Then r²SCAN relaxed it for up to about eight steps at one k-point, with the channel's inner planes held, and lined up the two sides by the potentials at their atoms. The insulator's edges are medians over 6 cells of the glass alone, which PET-MAD quenched and r²SCAN relaxed. They are from PBE0 with 1/ε∞ of exact exchange, in one snapshot of PET-MAD's zero-point and 300 K vibrations. The channel's edges are HSE06's at r²SCAN's lattice, with the valence edge raised as spin–orbit coupling raises r²SCAN's. The code is our DFT code, but for the channel's lattice and spin–orbit shift and the glass's ε∞, which are VASP's.", "check_against_measurements": {"summary": "This method failed its check, against internal photoemission from one group on 12 channels and photoemission from seven groups on silicon. Between channels, a change in the insulator's conduction edge over the channel's valence edge was 0.68 eV off (root mean square), where 0.5 was allowed and predicting no change gives 0.70. A change of insulator was 0.69 eV off for electrons, against 0.64, and 0.87 for holes, against 0.92. Without silica, both were about twice as far off as predicting no change. Against internal photoemission, the conduction edges of insulators other than silica lay 0.5 eV too low on silicon, on average, and 0.5 eV too high on germanium. Barriers for holes were 0.7 eV too high on average, and Al₂O₃'s and HfO₂'s on silicon 0.9 to 2.3 eV too high. Nine of the alloy channels weren't compared, SiGe among them. The channel's gap, which the barrier for electrons subtracts, is unchecked, as are the density, the permittivity and the bonds.", "properties": {}}, "caveats": ["The potential feels no long-range field, and it sets where the ions near the interface end up, and so the interface's dipole. Melting eight pairs again in r²SCAN moved their mean barriers by up to 0.7 eV, and the standard errors leave that out.", "A stack has a gap if r²SCAN gives it over 0.3 eV at its one k-point. The others are averaged in, and the mean is unsound if they are the majority.", "By our own rule, a cell is partly crystallised if its cations' strongest Bragg peak is over half a perfect crystal's. Glassy ones have 0.15 to 0.4 of it, and some lie between.", "The hybrid's gaps of these glasses can miss those of real films by about 2 eV either way. Silica's is 9.9 eV against a measured 8.9 (Afanas'ev and Stesmans, 2000)."], "this_stack": {"electron_barrier_ev": 0.908, "hole_barrier_ev": 1.376, "r2scan_gap_at_one_k_point_ev": 0.969}, "mean_of_all_stacks": {"electron_barrier_ev": 1.049, "hole_barrier_ev": 1.235, "percent_with_a_gap": 80.0}, "partly_crystallised": false, "strongest_bragg_peak_of_the_cations": 0.339, "mean_atom_of_the_channel_faces": {"bonds_to_insulator_anions": 2.0, "bonds_to_insulator_cations": 0.0, "bonds_along_the_face": 0.0, "share_with_under_four_bonds": 0.0}, "largest_force_left_ev_angstrom": 0.033, "quench_ps": 13.8, "structure_from_learned_potential": {"lattice_angstrom": [[12.272, 0.0, 0.0], [0.0, 12.272, 0.0], [0.0, 0.0, 36.573]], "sites_fractional": [["Ga", 0.9715, 0.936, 0.4244], ["Ga", 0.2992, 0.2611, 0.4261], ["Ga", 0.9951, 0.5436, 0.426], ["Ga", 0.211, 0.7039, 0.4284], ["Ga", 0.5218, 0.0217, 0.4246], ["Ga", 0.7508, 0.1955, 0.4196], ["Ga", 0.4775, 0.4546, 0.4219], ["Ga", 0.7602, 0.7692, 0.4253], ["Sb", 0.1263, 0.3791, 0.3861], ["Sb", 0.3791, 0.1206, 0.3783], ["Sb", 0.1259, 0.8548, 0.3799], ["Sb", 0.3687, 0.6109, 0.3833], ["Sb", 0.6351, 0.3599, 0.3818], ["Sb", 0.8857, 0.0972, 0.3752], ["Sb", 0.6194, 0.8726, 0.3801], ["Sb", 0.8612, 0.6277, 0.3782], ["Ga", 0.0029, 0.2488, 0.338], ["Ga", 0.2443, 0.9947, 0.337], ["Ga", 0.9952, 0.7454, 0.3357], ["Ga", 0.2467, 0.4971, 0.3373], ["Ga", 0.5034, 0.2504, 0.3364], ["Ga", 0.7428, 0.9912, 0.3352], ["Ga", 0.4949, 0.7431, 0.3382], ["Ga", 0.743, 0.4937, 0.3365], ["Sb", 0.125, 0.125, 0.2936], ["Sb", 0.375, 0.375, 0.2936], ["Sb", 0.125, 0.625, 0.2936], ["Sb", 0.375, 0.875, 0.2936], ["Sb", 0.625, 0.125, 0.2936], ["Sb", 0.875, 0.375, 0.2936], ["Sb", 0.625, 0.625, 0.2936], ["Sb", 0.875, 0.875, 0.2936], ["Ga", 0.0, 0.0, 0.2517], ["Ga", 0.25, 0.25, 0.2517], ["Ga", 0.0, 0.5, 0.2517], ["Ga", 0.25, 0.75, 0.2517], ["Ga", 0.5, 0.0, 0.2517], ["Ga", 0.75, 0.25, 0.2517], ["Ga", 0.5, 0.5, 0.2517], ["Ga", 0.75, 0.75, 0.2517], ["Sb", 0.125, 0.375, 0.2097], ["Sb", 0.375, 0.125, 0.2097], ["Sb", 0.125, 0.875, 0.2097], ["Sb", 0.375, 0.625, 0.2097], ["Sb", 0.625, 0.375, 0.2097], ["Sb", 0.875, 0.125, 0.2097], ["Sb", 0.625, 0.875, 0.2097], ["Sb", 0.875, 0.625, 0.2097], ["Ga", 0.0, 0.25, 0.1678], ["Ga", 0.25, 0.0, 0.1678], ["Ga", 0.0, 0.75, 0.1678], ["Ga", 0.25, 0.5, 0.1678], ["Ga", 0.5, 0.25, 0.1678], ["Ga", 0.75, 0.0, 0.1678], ["Ga", 0.5, 0.75, 0.1678], ["Ga", 0.75, 0.5, 0.1678], ["Sb", 0.125, 0.125, 0.1258], ["Sb", 0.375, 0.375, 0.1258], ["Sb", 0.125, 0.625, 0.1258], ["Sb", 0.375, 0.875, 0.1258], ["Sb", 0.625, 0.125, 0.1258], ["Sb", 0.875, 0.375, 0.1258], ["Sb", 0.625, 0.625, 0.1258], ["Sb", 0.875, 0.875, 0.1258], ["Ga", 0.9986, 0.0031, 0.0819], ["Ga", 0.2463, 0.2532, 0.0843], ["Ga", 0.0024, 0.4984, 0.0821], ["Ga", 0.2554, 0.7471, 0.0815], ["Ga", 0.5007, 0.0007, 0.083], ["Ga", 0.7483, 0.2541, 0.0814], ["Ga", 0.5013, 0.5025, 0.0829], ["Ga", 0.7508, 0.7511, 0.0839], ["Sb", 0.1332, 0.375, 0.0366], ["Sb", 0.3837, 0.1462, 0.0428], ["Sb", 0.1366, 0.8834, 0.0392], ["Sb", 0.3886, 0.627, 0.0366], ["Sb", 0.6357, 0.3968, 0.0386], ["Sb", 0.8866, 0.1408, 0.0385], ["Sb", 0.6334, 0.8799, 0.0409], ["Sb", 0.886, 0.6374, 0.0414], ["Ga", 0.0349, 0.2411, 0.9875], ["Ga", 0.2424, 0.0499, 0.0003], ["Ga", 0.9929, 0.7757, 0.9955], ["Ga", 0.2904, 0.4717, 0.9955], ["Ga", 0.4891, 0.293, 0.9975], ["Ga", 0.7844, 0.9911, 0.9987], ["Ga", 0.5475, 0.7304, 0.9939], ["Ga", 0.742, 0.5563, 0.9945], ["O", 0.5438, 0.2364, 0.8426], ["O", 0.4406, 0.7754, 0.5377], ["O", 0.4642, 0.8131, 0.9597], ["N", 0.4781, 0.9687, 0.4721], ["La", 0.56, 0.2141, 0.4906], ["La", 0.6669, 0.5457, 0.906], ["La", 0.1941, 0.9544, 0.679], ["O", 0.4522, 0.4102, 0.7821], ["O", 0.253, 0.3807, 0.5348], ["O", 0.2771, 0.253, 0.8836], ["La", 0.7859, 0.554, 0.7771], ["La", 0.7035, 0.9613, 0.4799], ["O", 0.2663, 0.6243, 0.6041], ["La", 0.5338, 0.0337, 0.8411], ["N", 0.2806, 0.9218, 0.755], ["O", 0.2341, 0.228, 0.5989], ["La", 0.4345, 0.2194, 0.6086], ["La", 0.4166, 0.419, 0.7128], ["La", 0.236, 0.1891, 0.5326], ["La", 0.4913, 0.7638, 0.8972], ["O", 0.5269, 0.529, 0.4624], ["O", 0.126, 0.3312, 0.8171], ["La", 0.2577, 0.9747, 0.4596], ["La", 0.7343, 0.323, 0.7006], ["La", 0.9605, 0.0867, 0.7134], ["O", 0.5354, 0.2668, 0.7147], ["N", 0.733, 0.9997, 0.9499], ["La", 0.8792, 0.7791, 0.7077], ["N", 0.8071, 0.9424, 0.6162], ["O", 0.53, 0.9195, 0.7128], ["O", 0.0835, 0.5553, 0.8869], ["O", 0.0405, 0.8902, 0.7159], ["O", 0.9115, 0.529, 0.4707], ["O", 0.1266, 0.1178, 0.9771], ["O", 0.658, 0.3627, 0.5134], ["La", 0.2136, 0.4224, 0.5993], ["O", 0.7021, 0.777, 0.684], ["O", 0.8943, 0.1479, 0.5757], ["N", 0.9979, 0.7164, 0.9473], ["N", 0.5646, 0.2112, 0.9627], ["O", 0.473, 0.0736, 0.9018], ["La", 0.7606, 0.2849, 0.9555], ["La", 0.1474, 0.7647, 0.7479], ["La", 0.3336, 0.8288, 0.8111], ["La", 0.4348, 0.5497, 0.6265], ["N", 0.6815, 0.523, 0.8351], ["O", 0.7931, 0.9809, 0.7127], ["La", 0.6778, 0.9223, 0.7586], ["O", 0.2079, 0.5399, 0.9594], ["La", 0.4355, 0.4405, 0.522], ["La", 0.9808, 0.9863, 0.6044], ["O", 0.728, 0.9769, 0.8222], ["N", 0.4719, 0.4027, 0.5866], ["La", 0.1914, 0.2306, 0.6662], ["N", 0.8607, 0.4035, 0.5667], ["O", 0.6815, 0.7415, 0.8922], ["O", 0.7866, 0.506, 0.7144], ["La", 0.4476, 0.9719, 0.5349], ["La", 0.9945, 0.0344, 0.9371], ["La", 0.4631, 0.7104, 0.4776], ["O", 0.5819, 0.0891, 0.6219], ["La", 0.6678, 0.4333, 0.5806], ["La", 0.7262, 0.3342, 0.8452], ["O", 0.1562, 0.7317, 0.8142], ["N", 0.9246, 0.2826, 0.706], ["O", 0.3219, 0.5877, 0.5102], ["N", 0.3182, 0.3881, 0.6578], ["La", 0.9684, 0.4854, 0.6914], ["N", 0.6575, 0.6571, 0.9685], ["La", 0.5367, 0.0239, 0.9608], ["La", 0.489, 0.5619, 0.8192], ["La", 0.2665, 0.8111, 0.9603], ["O", 0.5147, 0.8378, 0.8377], ["N", 0.4808, 0.5784, 0.8875], ["O", 0.2599, 0.989, 0.5213], ["O", 0.2993, 0.4981, 0.8379], ["N", 0.5007, 0.572, 0.6879], ["La", 0.6494, 0.7318, 0.5582], ["La", 0.9347, 0.5685, 0.5851], ["O", 0.3901, 0.3828, 0.9702], ["O", 0.1549, 0.1154, 0.7198], ["O", 0.5506, 0.0666, 0.7763], ["N", 0.4318, 0.1735, 0.5413], ["La", 0.1069, 0.5375, 0.8215], ["O", 0.9919, 0.0942, 0.781], ["La", 0.2521, 0.714, 0.547], ["La", 0.9532, 0.3046, 0.7785], ["La", 0.5667, 0.2584, 0.7772], ["O", 0.6436, 0.9176, 0.5396], ["La", 0.9534, 0.7049, 0.4945], ["O", 0.3253, 0.0978, 0.6679], ["O", 0.8198, 0.6634, 0.5383], ["La", 0.4417, 0.7436, 0.7146], ["O", 0.7483, 0.3277, 0.7747], ["La", 0.3143, 0.3135, 0.8222], ["O", 0.2349, 0.1786, 0.4629], ["O", 0.0489, 0.2849, 0.5019], ["La", 0.8587, 0.2681, 0.5207], ["N", 0.6399, 0.1106, 0.4406], ["O", 0.5896, 0.5802, 0.53], ["N", 0.0773, 0.6192, 0.5397], ["N", 0.062, 0.0911, 0.8793], ["N", 0.902, 0.8597, 0.8766], ["La", 0.2637, 0.0588, 0.8963], ["O", 0.8175, 0.4805, 0.9569], ["O", 0.908, 0.9002, 0.9856], ["O", 0.0469, 0.086, 0.6524], ["N", 0.0454, 0.4431, 0.6301], ["O", 0.4127, 0.6913, 0.7732], ["La", 0.1323, 0.6834, 0.6494], ["O", 0.2591, 0.7616, 0.6905], ["La", 0.1902, 0.0761, 0.7808], ["O", 0.6211, 0.6099, 0.6073], ["O", 0.406, 0.3433, 0.45], ["O", 0.8492, 0.2432, 0.4554], ["N", 0.1015, 0.6247, 0.4511], ["La", 0.6721, 0.9512, 0.6618], ["O", 0.2902, 0.7333, 0.903], ["La", 0.129, 0.4777, 0.4995], ["O", 0.0533, 0.6516, 0.7093], ["N", 0.7521, 0.3927, 0.6416], ["O", 0.3226, 0.9942, 0.9611], ["La", 0.702, 0.5964, 0.6647], ["O", 0.7148, 0.1251, 0.5151], ["O", 0.1444, 0.911, 0.9239], ["La", 0.0147, 0.5302, 0.9485], ["O", 0.8985, 0.2429, 0.8424], ["O", 0.2854, 0.7848, 0.4643], ["La", 0.9123, 0.2986, 0.6201], ["La", 0.4879, 0.2743, 0.9085], ["N", 0.9627, 0.493, 0.7835], ["O", 0.9017, 0.6374, 0.6523], ["O", 0.1133, 0.854, 0.6287], ["La", 0.2971, 0.5392, 0.9014], ["N", 0.8657, 0.8574, 0.4507], ["N", 0.7912, 0.7596, 0.7691], ["La", 0.0576, 0.2746, 0.88], ["La", 0.7098, 0.5315, 0.4843], ["La", 0.0354, 0.2, 0.4472], ["O", 0.0604, 0.016, 0.4563], ["La", 0.8013, 0.8152, 0.9351], ["La", 0.0721, 0.7725, 0.8866], ["N", 0.9669, 0.2548, 0.9417], ["O", 0.3399, 0.1911, 0.7721], ["La", 0.4189, 0.0699, 0.7262], ["N", 0.6713, 0.3477, 0.9057], ["La", 0.712, 0.0648, 0.5768], ["La", 0.7607, 0.7928, 0.8374], ["O", 0.6751, 0.7269, 0.4671], ["O", 0.3227, 0.0046, 0.8381], ["La", 0.9136, 0.0465, 0.8376]]}, "structure_after_r2scan": {"lattice_angstrom": [[12.272, 0.0, 0.0], [0.0, 12.272, 0.0], [0.0, 0.0, 36.573]], "sites_fractional": [["Ga", 0.9654, 0.9405, 0.4237], ["Ga", 0.2889, 0.2645, 0.4244], ["Ga", 0.9905, 0.5457, 0.4242], ["Ga", 0.2074, 0.7068, 0.4272], ["Ga", 0.514, 0.0253, 0.4237], ["Ga", 0.7435, 0.2005, 0.4188], ["Ga", 0.4721, 0.4571, 0.4208], ["Ga", 0.7538, 0.7728, 0.4238], ["Sb", 0.1209, 0.3809, 0.3849], ["Sb", 0.3743, 0.1237, 0.3774], ["Sb", 0.1207, 0.8566, 0.3795], ["Sb", 0.3644, 0.6117, 0.3824], ["Sb", 0.6314, 0.3625, 0.3814], ["Sb", 0.8788, 0.0992, 0.3748], ["Sb", 0.614, 0.8758, 0.3795], ["Sb", 0.8569, 0.631, 0.3773], ["Ga", 0.0004, 0.2469, 0.3381], ["Ga", 0.2424, 0.9934, 0.3371], ["Ga", 0.9939, 0.7447, 0.3353], ["Ga", 0.2445, 0.4962, 0.3368], ["Ga", 0.5027, 0.25, 0.3362], ["Ga", 0.7404, 0.9897, 0.3345], ["Ga", 0.4937, 0.7423, 0.3382], ["Ga", 0.7425, 0.4936, 0.3363], ["Sb", 0.125, 0.125, 0.2936], ["Sb", 0.375, 0.375, 0.2936], ["Sb", 0.125, 0.625, 0.2936], ["Sb", 0.375, 0.875, 0.2936], ["Sb", 0.625, 0.125, 0.2936], ["Sb", 0.875, 0.375, 0.2936], ["Sb", 0.625, 0.625, 0.2936], ["Sb", 0.875, 0.875, 0.2936], ["Ga", 0.0, 0.0, 0.2517], ["Ga", 0.25, 0.25, 0.2517], ["Ga", 0.0, 0.5, 0.2517], ["Ga", 0.25, 0.75, 0.2517], ["Ga", 0.5, 0.0, 0.2517], ["Ga", 0.75, 0.25, 0.2517], ["Ga", 0.5, 0.5, 0.2517], ["Ga", 0.75, 0.75, 0.2517], ["Sb", 0.125, 0.375, 0.2097], ["Sb", 0.375, 0.125, 0.2097], ["Sb", 0.125, 0.875, 0.2097], ["Sb", 0.375, 0.625, 0.2097], ["Sb", 0.625, 0.375, 0.2097], ["Sb", 0.875, 0.125, 0.2097], ["Sb", 0.625, 0.875, 0.2097], ["Sb", 0.875, 0.625, 0.2097], ["Ga", 0.0, 0.25, 0.1678], ["Ga", 0.25, 0.0, 0.1678], ["Ga", 0.0, 0.75, 0.1678], ["Ga", 0.25, 0.5, 0.1678], ["Ga", 0.5, 0.25, 0.1678], ["Ga", 0.75, 0.0, 0.1678], ["Ga", 0.5, 0.75, 0.1678], ["Ga", 0.75, 0.5, 0.1678], ["Sb", 0.125, 0.125, 0.1258], ["Sb", 0.375, 0.375, 0.1258], ["Sb", 0.125, 0.625, 0.1258], ["Sb", 0.375, 0.875, 0.1258], ["Sb", 0.625, 0.125, 0.1258], ["Sb", 0.875, 0.375, 0.1258], ["Sb", 0.625, 0.625, 0.1258], ["Sb", 0.875, 0.875, 0.1258], ["Ga", 0.9973, 0.004, 0.0825], ["Ga", 0.2445, 0.2548, 0.0842], ["Ga", 0.0016, 0.4992, 0.0819], ["Ga", 0.2542, 0.7486, 0.0817], ["Ga", 0.4989, 0.0021, 0.083], ["Ga", 0.7475, 0.2554, 0.0817], ["Ga", 0.5002, 0.5038, 0.0835], ["Ga", 0.7496, 0.7525, 0.0842], ["Sb", 0.1297, 0.3752, 0.0364], ["Sb", 0.381, 0.1464, 0.0427], ["Sb", 0.1337, 0.8847, 0.0401], ["Sb", 0.388, 0.6286, 0.0378], ["Sb", 0.6329, 0.3971, 0.0393], ["Sb", 0.8833, 0.1391, 0.0393], ["Sb", 0.6302, 0.8796, 0.0412], ["Sb", 0.883, 0.638, 0.0418], ["Ga", 0.0283, 0.2373, 0.9883], ["Ga", 0.2381, 0.0489, 0.0006], ["Ga", 0.9875, 0.7792, 0.9964], ["Ga", 0.2862, 0.4778, 0.9968], ["Ga", 0.4843, 0.2948, 0.9981], ["Ga", 0.7788, 0.9916, 0.9992], ["Ga", 0.543, 0.7311, 0.9943], ["Ga", 0.7384, 0.5556, 0.9953], ["O", 0.5308, 0.2433, 0.8421], ["O", 0.4337, 0.7834, 0.5386], ["O", 0.4579, 0.8109, 0.9603], ["N", 0.4708, 0.976, 0.4718], ["La", 0.5512, 0.2177, 0.4886], ["La", 0.6598, 0.5484, 0.9069], ["La", 0.1866, 0.9599, 0.6802], ["O", 0.4455, 0.4165, 0.7814], ["O", 0.2405, 0.3864, 0.5348], ["O", 0.2721, 0.2574, 0.8842], ["La", 0.7831, 0.5608, 0.7773], ["La", 0.697, 0.9655, 0.4786], ["O", 0.2549, 0.6315, 0.6028], ["La", 0.5213, 0.0386, 0.8398], ["N", 0.258, 0.913, 0.7585], ["O", 0.2195, 0.2345, 0.5982], ["La", 0.421, 0.2221, 0.6074], ["La", 0.4049, 0.4262, 0.7128], ["La", 0.2235, 0.1952, 0.5318], ["La", 0.4861, 0.7685, 0.8973], ["O", 0.5191, 0.5311, 0.4613], ["O", 0.1212, 0.3348, 0.8175], ["La", 0.2534, 0.9782, 0.4599], ["La", 0.7289, 0.3227, 0.7016], ["La", 0.9506, 0.0903, 0.7145], ["O", 0.5212, 0.2654, 0.7148], ["N", 0.7261, 0.998, 0.9507], ["La", 0.866, 0.7856, 0.7052], ["N", 0.796, 0.9556, 0.6186], ["O", 0.5093, 0.9318, 0.7121], ["O", 0.0758, 0.5518, 0.8885], ["O", 0.0245, 0.8991, 0.7138], ["O", 0.9042, 0.532, 0.4683], ["O", 0.124, 0.1188, 0.977], ["O", 0.6475, 0.3673, 0.5134], ["La", 0.1985, 0.4293, 0.599], ["O", 0.6803, 0.7857, 0.6854], ["O", 0.8841, 0.1534, 0.5745], ["N", 0.9928, 0.7197, 0.9482], ["N", 0.56, 0.2132, 0.9632], ["O", 0.4675, 0.0757, 0.9018], ["La", 0.7555, 0.2865, 0.9559], ["La", 0.1221, 0.7727, 0.75], ["La", 0.322, 0.8263, 0.8129], ["La", 0.4219, 0.5554, 0.626], ["N", 0.6785, 0.5269, 0.8349], ["O", 0.7735, 0.999, 0.7126], ["La", 0.6653, 0.9276, 0.758], ["O", 0.2072, 0.5521, 0.9609], ["La", 0.4252, 0.4425, 0.5226], ["La", 0.9717, 0.9947, 0.6061], ["O", 0.7186, 0.982, 0.8223], ["N", 0.461, 0.4088, 0.5869], ["La", 0.179, 0.2369, 0.6663], ["N", 0.8524, 0.4091, 0.5666], ["O", 0.6752, 0.7437, 0.8924], ["O", 0.7731, 0.5074, 0.7145], ["La", 0.441, 0.9797, 0.5353], ["La", 0.9875, 0.0342, 0.9367], ["La", 0.4574, 0.7118, 0.4784], ["O", 0.5592, 0.0804, 0.6163], ["La", 0.657, 0.4362, 0.5818], ["La", 0.721, 0.3387, 0.8457], ["O", 0.1424, 0.7352, 0.8166], ["N", 0.9182, 0.2884, 0.7071], ["O", 0.3126, 0.5929, 0.5098], ["N", 0.2988, 0.399, 0.6593], ["La", 0.9565, 0.4929, 0.6902], ["N", 0.6529, 0.6562, 0.9693], ["La", 0.5309, 0.0263, 0.9607], ["La", 0.4849, 0.5665, 0.8192], ["La", 0.259, 0.8084, 0.9602], ["O", 0.51, 0.8426, 0.8377], ["N", 0.476, 0.5821, 0.8878], ["O", 0.2531, 0.9912, 0.521], ["O", 0.294, 0.5032, 0.8381], ["N", 0.4854, 0.5797, 0.6876], ["La", 0.6365, 0.7353, 0.5581], ["La", 0.921, 0.5749, 0.5852], ["O", 0.3844, 0.386, 0.9721], ["O", 0.1528, 0.1177, 0.7202], ["O", 0.5447, 0.0763, 0.7753], ["N", 0.4192, 0.1824, 0.5399], ["La", 0.1012, 0.5389, 0.823], ["O", 0.9857, 0.0962, 0.7814], ["La", 0.2417, 0.7221, 0.5453], ["La", 0.9491, 0.31, 0.7793], ["La", 0.562, 0.2663, 0.7775], ["O", 0.6404, 0.9188, 0.5384], ["La", 0.9422, 0.708, 0.4923], ["O", 0.3168, 0.1088, 0.6654], ["O", 0.8024, 0.6622, 0.535], ["La", 0.4277, 0.753, 0.7159], ["O", 0.7456, 0.3308, 0.7756], ["La", 0.3102, 0.3169, 0.8228], ["O", 0.2264, 0.1826, 0.4616], ["O", 0.0392, 0.2874, 0.5012], ["La", 0.8487, 0.2735, 0.5203], ["N", 0.6322, 0.1146, 0.4392], ["O", 0.5713, 0.5887, 0.5284], ["N", 0.0641, 0.6275, 0.5385], ["N", 0.0578, 0.0952, 0.8786], ["N", 0.8944, 0.8641, 0.8776], ["La", 0.2572, 0.0621, 0.8972], ["O", 0.8142, 0.4804, 0.9579], ["O", 0.9032, 0.9033, 0.9866], ["O", 0.0365, 0.0941, 0.6533], ["N", 0.0299, 0.4547, 0.6285], ["O", 0.4104, 0.6966, 0.7744], ["La", 0.1266, 0.6924, 0.6492], ["O", 0.2484, 0.7692, 0.6902], ["La", 0.185, 0.0768, 0.7822], ["O", 0.6121, 0.6124, 0.6079], ["O", 0.3975, 0.3461, 0.4473], ["O", 0.8406, 0.2476, 0.4548], ["N", 0.0963, 0.6275, 0.4492], ["La", 0.6539, 0.9592, 0.6619], ["O", 0.2854, 0.7351, 0.9024], ["La", 0.1191, 0.4849, 0.4989], ["O", 0.0415, 0.6573, 0.708], ["N", 0.7385, 0.3839, 0.6412], ["O", 0.3179, 0.9934, 0.9613], ["La", 0.6834, 0.6028, 0.6672], ["O", 0.7054, 0.1284, 0.5142], ["O", 0.1389, 0.912, 0.9235], ["La", 0.0115, 0.5345, 0.9496], ["O", 0.8932, 0.247, 0.8431], ["O", 0.2808, 0.7874, 0.4631], ["La", 0.9025, 0.3033, 0.619], ["La", 0.4827, 0.2769, 0.909], ["N", 0.959, 0.4985, 0.7834], ["O", 0.8788, 0.6446, 0.6533], ["O", 0.1045, 0.8632, 0.6293], ["La", 0.2939, 0.5417, 0.9019], ["N", 0.8592, 0.8606, 0.4495], ["N", 0.7863, 0.768, 0.7678], ["La", 0.0527, 0.2772, 0.881], ["La", 0.7019, 0.5364, 0.485], ["La", 0.0271, 0.2027, 0.447], ["O", 0.0532, 0.0194, 0.4561], ["La", 0.7945, 0.8144, 0.9362], ["La", 0.0639, 0.7768, 0.886], ["N", 0.9593, 0.25, 0.9425], ["O", 0.3341, 0.1952, 0.7728], ["La", 0.4129, 0.093, 0.7235], ["N", 0.665, 0.3502, 0.9059], ["La", 0.7037, 0.067, 0.5758], ["La", 0.7502, 0.8001, 0.8376], ["O", 0.6661, 0.7298, 0.4645], ["O", 0.3152, 0.0063, 0.8389], ["La", 0.9059, 0.0514, 0.8377]]}, "definitions": "The barrier for holes is the channel's valence edge less the insulator's, and that for electrons is the insulator's conduction edge less the channel's. By our own rule, the glass's valence edge passes over one filled level for every 20 anions, which in oxides usually puts it 0.2 to 0.7 eV under the highest, and with nitrogen can put it further. Its conduction edge passes over up to as many empty levels that are spread over fewer than ten atoms.", "run_times": ["r²SCAN and HSE06 on the channel's crystal in our DFT code (8 atoms): 64 s on 16 vCPUs (AMD EPYC).", "melt, quench and vibrations of the glass with PET-MAD, 6 runs (92 atoms): 809 to 1,671 s each on 4 vCPUs (AMD EPYC, Intel Xeon).", "r²SCAN relaxation of the glass in our DFT code, 6 runs (92 atoms): 412 to 1,314 s each on 16 vCPUs (AMD EPYC).", "levels of the glass in our DFT code, once with HSE06 and twice with dielectric-dependent PBE0, 6 runs (92 atoms): 327 to 481 s each on 16 vCPUs (AMD EPYC).", "melt and quench of the insulator on the channel with PET-MAD, 10 runs (239 atoms): 1,060 to 2,718 s each on 16 vCPUs (AMD EPYC).", "r²SCAN relaxation of the stack in our DFT code, 10 runs (239 atoms): 495 to 1,188 s each on 16 vCPUs (AMD EPYC, Intel Xeon)."]}